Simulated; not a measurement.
{"formula": "Th2MgRuTl", "space_group": "P2_1/m", "property": "plasma frequency and Fermi velocity", "method": {"name": "r²SCAN", "program": "The DFT code and BoltzTraP2 26.3.1", "known_error": "In our tests on 28 metals, its plasma frequencies missed the measured ones by 13% in the median and were mostly too high, most of all in the magnets Fe and FeSn, at 1.7 and 2.6 times the measured."}, "notes": ["BoltzTraP2 interpolated the bands from 1656 irreducible k-points. The sums over the Fermi surface are at 300 K, without spin–orbit coupling. The plasma frequency is Drude's, unscreened. All electrons are taken to have one mean free path λ, which isn't calculated. Correlations that make electrons heavier are left out."], "values": {"plasma_frequency_eV": 2.74, "rms_fermi_velocity_1e5_m_per_s": 3.6, "resistivity_times_mean_free_path_1e-16_ohm_m2": 25.7, "lowest_plasma_frequency_eV": 1.86, "highest_plasma_frequency_eV": 3.6, "resistivity_times_mean_free_path_along_best_axis_1e-16_ohm_m2": 16.1, "resistivity_times_mean_free_path_along_worst_axis_1e-16_ohm_m2": 46.5}, "structure": {"cell": {"a": 8.241, "b": 4.036, "c": 8.371, "beta": 108.1}, "sites": [["Th", "2e", 0.0115, 0.25, 0.2304], ["Th", "2e", 0.6596, 0.25, 0.4104], ["Mg", "2e", 0.3525, 0.25, 0.9326], ["Ru", "2e", 0.1181, 0.25, 0.6179], ["Tl", "2e", 0.6846, 0.25, 0.8239]], "relaxed_in": "r²SCAN", "starting_structure": "a calculated one from the Alexandria database"}, "ground_state": {"method": "r²SCAN", "program": "dft", "energy_above_hull_meV_per_atom": 0, "magnetic_order": "none"}, "notes_on_the_results": {"notes": ["The plasma frequency is 3.60 eV along b, 2.48 at 8° from [10−1] and 1.86 at 8° from [101], with a root mean square of 2.74. On their own k-mesh, these sums have 0.59 states per eV and atom at the Fermi level.", "The resistivity times λ is 16.1 × 10⁻¹⁶ Ω m² along b, 30.2 at 7° from [10−1] and 46.5 at 6° from [101], with a harmonic mean of 25.7."]}, "run_times": {"this_property": ["r²SCAN single point with band energies, 7 runs (10 atoms, 168 k-points): from 12 s (bands at 320 k-points) to 50 s (bands at 1,656 k-points) on 16 vCPUs, summing to 3.1 min.", "BoltzTraP2, band interpolation and Boltzmann transport, 4 runs (10 atoms, 6 bands): from 4 s (88 irreducible k-points) to 18 s (1,656 irreducible k-points) on 4 vCPUs (AMD EPYC), summing to 31 s.", "Together these used 52 vCPU-minutes."]}}